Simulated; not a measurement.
{"formula": "InAlAs2", "space_group": "I-42d", "property": "point defect", "of": {"defect": "Mg on Al's site"}, "method": {"name": "HSE06 supercell at one k-point, with the atoms held where r²SCAN+rVV10 left them after a search in PBEsol, and corrected for its size", "program": "VASP 6.6.1, with our DFT code for the band gap and the permittivities, and pydefect 0.10.1 for the correction", "known_error": "Only two deep acceptors' levels were checked, which were 0.06 and 0.13 eV deeper than measured."}, "notes": ["Charges from +1 to −1 were calculated, in a supercell of 48 atoms whose images lie 11.0 Å apart. There, at one mean-value k-point, away from Γ, VASP relaxed seven defect structures with PBEsol, and then, with r²SCAN+rVV10, the best at each charge that the defect held. A relaxation stops, often at its first step in the second functional, once it is predicted to gain under 4 meV more in the first or 8 meV in the second, and that gain is counted. One that runs out of steps may have up to 50 meV left. The size correction (after Kumagai and Oba) uses a static permittivity of 12.2 to 12.3 by axis.", "Only the nearest neighbours are listed, so longer bonds may be left out.", "The remaining notes are on the crystal's structure and ground state.", "The gap in r²SCAN+rVV10 is typically 20 to 30% too narrow, by our tests."], "caution": "Some of these results are doubtful; see the notes after them.", "values": {"host_band_gap_eV": 1.64, "stable_charges": [0, -1], "transition_levels": [{"charges": "0/-1", "above_valence_band_eV": null, "below_conduction_band_eV": null}]}, "structure": {"cell": {"a": 5.871, "c": 11.689}, "sites": [["In", "4a", 0, 0, 0], ["Al", "4b", 0, 0, 0.5], ["As", "8d", 0.2761, 0.25, 0.125]], "relaxed_in": "r²SCAN+rVV10", "starting_structure": "a calculated one from the Alexandria database"}, "ground_state": {"method": "r²SCAN+rVV10", "program": "our DFT code", "energy_above_hull_meV_per_atom": 0, "magnetic_order": "none"}, "notes_on_the_results": {"notes": ["VASP then ran HSE06 on two of the defect's structures and on the perfect cell, with the atoms held. Those are the states that were stable in r²SCAN or might become so, and the hybrid hasn't tested any other charge. The valence-band top is the perfect cell's highest level, moved by r²SCAN's step from its k-point to the true top, and the gap of 1.6 eV is HSE06's by our DFT code.", "A carrier is widely spread in the hybrid. In so small a cell its exchange with itself and the size correction then make its level too deep, so that isn't settled. In our tests such acceptors came out 0.15 to 0.35 eV deeper than measured.", "As the Fermi level rises through the gap, the defect's charge goes from 0 to −1. (0/−1) isn't settled, and came out 0.21 eV above the valence-band top and 1.42 eV below the conduction-band bottom. No positive state was found to be stable in the gap.", "Counting from the valence-band top, the study from r²SCAN+rVV10's energies, in the same gap, has (0/−1) shallow, about 0.035 eV from the valence-band top by a hydrogen-like model.", "At a charge of −1, it has 4 As at 2.54 Å, where Al had 4 As at 2.45 Å. At a charge of 0, with one unpaired electron and 44% of the atoms' spin on six As, it has 4 As at 2.54 to 2.57 Å, where Al had 4 As at 2.45 Å.", "At a charge of 0 a carrier has a wide orbital, which in so small a cell gains up to 0.11 eV too much by exchange with itself, so it may be bound that much less.", "The remaining notes are on the crystal's structure and ground state.", "An estimate puts this formula's other structure higher. It rests on a stored DFT result in our DFT code's r²SCAN, shifted by a fit to the scale of our DFT code's r²SCAN+rVV10. Only the shift depends on a structure that a learned potential relaxed."]}, "run_times": {"this_property": ["Our DFT code, r²SCAN single point, 2 runs (8 atoms): 7 s (75 k-points) and 9 s (200 k-points) on 4 vCPUs (AMD EPYC).", "Our DFT code, r²SCAN single point with band energies, 3 runs (8 atoms): from 5 s (5×5×5 k-mesh, bands at 4 k-points) to 12 s (75 k-points, bands at 49 k-points) on 4 vCPUs (AMD EPYC), summing to 26 s.", "Our DFT code, HSE06 single point with band energies (8 atoms, 75 k-points, bands at 3 k-points): 39 s on 16 vCPUs (AMD EPYC).", "Our DFT code, r²SCAN DFPT Γ-point phonons, permittivity and Born charges with their ground state (8 atoms, 147 k-points, 8×8×8 k-mesh for the density and further k-points of its own for the field's response): 49 s on 16 vCPUs (AMD EPYC).", "pydefect, finite-size charge corrections, 7 runs: 2 s each on 4 vCPUs (Intel Xeon), summing to 14 s.", "Its runs, timed or not, include those on the perfect crystal, and the semilocal search for the defect's structures."]}}